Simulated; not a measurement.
{"formula": "ZnAl2Se4", "space_group": "I-4", "property": "point defect", "of": {"defect": "Zn vacancy"}, "method": {"name": "HSE06 supercell at one k-point, with the atoms held where r²SCAN left them after a search in PBEsol, and corrected for its size", "program": "VASP 6.6.1, with our DFT code for the band gap and the permittivities, and pydefect 0.10.1 for the correction", "known_error": "This sort of defect wasn't checked systematically, but donors' levels deeper than 0.1 eV were 0.3 eV from measured ones on average, and anion vacancies' 0.5 eV; it binds localised holes less deeply than our study in r²SCAN, by up to 2 eV in the widest gaps."}, "notes": ["Charges from +4 to −2 were calculated, in a supercell of 56 atoms whose images lie 11.1 Å apart. There, at one mean-value k-point, away from Γ, VASP relaxed 36 defect structures with PBEsol, and then, with r²SCAN, the best at each charge that the defect held. A relaxation stops, often at its first step in the second functional, once it is predicted to gain under 4 meV more in the first or 8 meV in the second, and that gain is counted. One that runs out of steps may have up to 50 meV left. The size correction (after Kumagai and Oba) uses a static permittivity of 8.3 to 8.4 by axis.", "At a charge of 0 or above, the vacancy's holes can bond the anions around it in many ways. So further starting structures brought those anions together, or moved one towards the empty site. The most promising new structures, if any, were also relaxed in r²SCAN, and count where it finds them clearly lower. A still lower one isn't ruled out.", "The remaining notes are on the crystal's structure and ground state.", "The gap in r²SCAN is typically 20 to 30% too narrow, by our tests."], "caution": "Some of these results are doubtful; see the notes after them.", "values": {"host_band_gap_eV": 3.3, "stable_charges": null, "transition_levels": [{"charges": "+2/-1", "above_valence_band_eV": null, "below_conduction_band_eV": null}, {"charges": "-1/-2", "above_valence_band_eV": 1.22, "below_conduction_band_eV": 2.08}]}, "structure": {"cell": {"a": 5.571, "c": 10.909}, "sites": [["Zn", "2a", 0, 0, 0], ["Al", "2b", 0, 0, 0.5], ["Al", "2c", 0, 0.5, 0.25], ["Se", "8g", 0.2385, 0.2511, 0.6313]], "relaxed_in": "r²SCAN", "starting_structure": "a measured one from the Crystallography Open Database"}, "ground_state": {"method": "r²SCAN", "program": "our DFT code", "energy_above_hull_meV_per_atom": 0, "magnetic_order": "none"}, "notes_on_the_results": {"notes": ["VASP then ran HSE06 on four of the defect's structures and on the perfect cell, with the atoms held. Those are the states that were stable in r²SCAN or might become so, and the hybrid hasn't tested any other charge. The valence-band top is the perfect cell's highest level, moved by r²SCAN's step from its k-point to the true top, and the gap of 3.3 eV is HSE06's by our DFT code.", "As the Fermi level rises through the gap, the defect's charge seems to go from +2 to −1, then −2. (+2/−1) isn't settled: at a charge of 0, a further hole may well be held like the one before it, but this method can't show by how much. The charge of +2 may not be stable at all, since the state at a charge of 0 may lie lower. (−1/−2) lies 1.22 eV above the valence-band top and 2.08 eV below the conduction-band bottom.", "Counting from the valence-band top, the study from r²SCAN's energies, in the same gap, has (+2/−1) unsettled at 0.46 eV; (−1/−2) at 1.49 eV. That study's energy at a charge of −1 isn't plain r²SCAN's, whose self-interaction tends to spread a carrier. The trapped hole's energy is taken from its orbital, as calculated in the same structure without that carrier. Not all of that study's levels are settled.", "At a charge of −2, its 4 nearest Se (at first 2.47 Å away) move about 0.1 Å inwards. At a charge of −1, with one unpaired electron and 79% of the atoms' spin on two Se, its 4 nearest Se (at first 2.47 Å away) move by up to 0.3 Å inwards. At a charge of +2, one Se atom nearby moves 3.0 Å, into the empty site, and then has 3 Se at 2.51 to 2.64 Å.", "With self-interaction taken out, the study in r²SCAN traps a hole 1.49 eV from the valence-band top, at a charge of −1. Methods can differ by half an eV or more on such a carrier, even on one structure.", "These further numbers aren't settled. By HSE06's own states, at +2, −1 and −2, (+2/−1) lies 0.63 eV above the valence-band top.", "At a charge of +2 it has in effect become Se on Zn's site beside a vacancy of Se. No barrier to that change was calculated, so a plain vacancy may persist, with other levels. Only the nearest neighbours are listed, so longer bonds may be left out.", "HSE06 often makes so wide a gap too narrow, by a few tenths of an eV or, in the widest, by over 2 eV, so levels may lie further from one edge or both than is given, and one just inside the true gap may be missed.", "The remaining notes are on the crystal's structure and ground state.", "Only estimates put some other structures of this formula higher, so one may still be lower. They rest partly on a stored DFT result in our DFT code's r²SCAN+rVV10, shifted by a fit to the scale of our DFT code's r²SCAN, and partly on a structure that a learned potential relaxed, and DFT didn't."]}, "run_times": {"this_property": ["Our DFT code, r²SCAN single point (7 atoms, 4×4×4 k-mesh): 7 s on 4 vCPUs (Intel Xeon 6975P-C).", "Our DFT code, HSE06 single point with band energies (7 atoms, 4×4×4 k-mesh, bands at 2 k-points): 39 s on 16 vCPUs (Intel Xeon).", "Our DFT code, r²SCAN single point with band energies (7 atoms, 128 k-points, bands at 4 k-points): 8 s on 4 vCPUs (Intel Xeon 6975P-C).", "Our DFT code, r²SCAN DFPT Γ-point phonons, permittivity and Born charges with their ground state (7 atoms, 5×5×5 k-mesh, further k-points of its own for the field's response): 28 s on 16 vCPUs (AMD EPYC).", "pydefect, finite-size charge corrections, 45 runs: 1 to 5 s each on 4 vCPUs (AMD EPYC), summing to 2.1 min.", "Its runs, timed or not, include those on the perfect crystal, and the semilocal search for the defect's structures."]}}